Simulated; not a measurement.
{"fragment": "NH3", "formula": "H3N", "covered_by": "(Cp)*, 2 in the cell, or 1.2 a nm²", "abbreviations": {"Cp": "cyclopentadienyl, C5H5"}, "face": "Ir(111)", "about": "Part of a network of reactions for the thermal atomic layer deposition of Ir on itself. The slab was cut from the crystal at rev-vdW-DF2's lattice (a = 3.859 Å), and is 11.1 Å thick, with its lowest 67% of atoms held. In rev-vdW-DF2's tests of this slab with Cl, CO and an adatom, a finer k-mesh than the energies' moved an energy of adsorption by up to 0.02 eV (1.0%), a wider cell (where the site was the same) by 0.05 eV (2.3%), and more held layers by 0.06 eV (2.9%), where the percentages are of those energies' mean size.", "method": "Plane-wave PAW DFT in our DFT code. rev-vdW-DF2 made the structures and vibrations, from starts that learned potentials proposed, and r²SCAN+rVV10, optB88-vdW and RPBE are single points on those structures. optB88-vdW is close kin to rev-vdW-DF2, so their agreement shows little. RPBE has no dispersion, so it binds large fragments too weakly, to the slab and to each other. A star marks what is adsorbed. Energies are electronic, with no zero-point energy unless they say so. PET-MAD ran with D3 dispersion. The slab is Ir150, with its lowest 100 atoms held, in a cell of 1.61 nm² by 27.5 Å, with a dipole correction. Its k-mesh is 2×2 shifted for structures and 3×3 shifted for energies, which are extrapolated from a Gaussian smearing of 0.2 eV. Each energy had a search for lower electronic states. rev-vdW-DF2's also tested for a magnet, and the other methods have spin only where it found one. In a bond or a structure the slab's atoms are marked (s) and the layer's (l), and z is from the slab's highest atom under the layer alone. Atoms count as bonded within 1.22 times the sum of their covalent radii plus 0.1 Å, and hollows of different stacking aren't told apart. Wavenumbers are with the slab held still, so by the reduced mass the stretch of a bond to one of its atoms is too low, by up to about half where that atom is much the lighter. The layer is held still too, so the stretch of a heavy atom's bond to one of its light atoms can be several times too low. The layer's copies are spectators, and whatever the equation names is added to them. Every structure has that same count, which stay whole on the slab but are arranged anew, and its energy is taken against the layer alone, as its own search arranged it, which needn't be the lowest way. What is added can squeeze the spectators into the rest of a small cell, which can cost more than on a wide face at this coverage. Only a metal atom that is added, bare or in a complex, may bond to spectators, and not if one of its ligands is their like. Any other bond to one counts as another species, and so as another step. Whether such a layer would form, or last at a process's temperature, isn't tested here.", "the_layer_alone_in_rev-vdW-DF2": {"copies_by_their_bonds": {"C to 1 Ir (×5)": 2}}, "known_errors": ["Against 9 binding energies of H, O and small molecules on Ru, Rh and Ir, derived from measurements, the mean absolute error was 0.33 eV (29% of the mean size) in rev-vdW-DF2, 0.49 (43%) in r²SCAN+rVV10, 0.33 (29%) in optB88-vdW and 0.29 (25%) in RPBE. In rev-vdW-DF2, all of them were too strong. RPBE's error is mostly that of NH₃ and two alkanes, which it binds too weakly or not at all. In rev-vdW-DF2, 7 differences between them of over 0.2 eV (0.61 on average) were 25% off, and 100% had the right sign. So rev-vdW-DF2 missed our pass mark (0.2 eV and 25%, with differences under 50% off and 85% right in sign). Trends between faces are barely tested. No measured case had a halogen, a precursor or a large ligand, or was on Mo or a compound.", "That check is of clean faces. Among spectators only two values were checked, water's binding among O on Ru and CO's barrier to burning among O on Rh (with 0.44 of a layer, against the measured 0.5), and the mean absolute error was 0.18 eV (20% of the mean size) in rev-vdW-DF2, 0.33 (37%) in r²SCAN+rVV10, 0.18 (21%) in optB88-vdW and 0.27 (30%) in RPBE. These are too few for a pass.", "A lower arrangement may exist. A fragment that is no step's reactant has seldom had such a start.", "Of 161 random states and tops on covered faces, a search twice as long from another seed found one lower by over 0.1 eV for 29 (18%), by 1.12 eV at most, and only a higher one for 25. It found one for 1 of the 2 that had none.", "In 14 random cases with no spin in the narrower cells, VASP's r²SCAN+rVV10 gave the saddles' heights over their two ends within 0.008 eV of this program's on average (1.0% of their mean size), and 0.04 eV at worst."], "search": "The learned potential PET-MAD relaxed 69 starts, and then 32 changes to the lowest. Another learned potential relaxed the lowest again. DFT relaxed 4 of the proposed structures.", "reaction": "NH3(g) → NH3*", "its_energy_eV": {"covered": {"rev-vdW-DF2": -1.04, "r²SCAN+rVV10": -1.19, "optB88-vdW": -1.02, "RPBE": -0.46, "range": "0.73 eV, 79% of their mean size (0.17 eV without RPBE)", "signs": "agree"}, "clean": {"rev-vdW-DF2": -1.3, "r²SCAN+rVV10": -1.48, "optB88-vdW": -1.28, "RPBE": -0.74}}, "rise_from_the_clean_face_eV": {"rev-vdW-DF2": 0.27, "r²SCAN+rVV10": 0.28, "optB88-vdW": 0.26, "RPBE": 0.28, "range": "0.02 eV, 7% of their mean size (0.02 eV without RPBE)", "signs": "agree"}, "in_rev-vdW-DF2": {"bonded": "N to 1 Ir", "bonded_on_the_clean_face": "N to 1 Ir", "bonds_to_the_slab_Å": {"N1–Ir(s)": [2.15]}, "own_bonds_Å": {"N1–H2": 1.02, "N1–H3": 1.02, "N1–H4": 1.03}, "bader_charge_e": 0.19, "bader_charges_e": {"N1": -0.98, "H2": 0.39, "H3": 0.39, "H4": 0.39}, "work_function_eV": {"the_layer_alone": 4.5, "with_it": 4.04}, "wavenumbers_cm-1": "59 129 134 384 677 682 1150 1567 1569 3296 3418 3425", "to_the_nearest_spectators_Å": ["H3–H(l) 3.63", "H4–H(l) 3.83"], "structure_Å": "N1 0.00 0.00 2.04; H2 0.53 0.81 2.38; H3 -0.96 0.04 2.39; H4 0.45 -0.87 2.36; Ir(s) -0.02 0.03 -0.11; H(l) -2.10 3.48 2.41; H(l) -1.59 -4.10 2.48"}, "notes": ["Some of the clean face's values are from a cell of another width."], "run_times": ["a search for a fragment's layers with the learned potential PET-MAD (230 atoms): 4,885 s on 16 vCPUs (AMD EPYC).", "anneals by molecular dynamics, and relaxations with a learned potential, and not DFT (170 atoms): 148 s on one shared H100.", "relaxations with a learned potential, and not DFT, 2 runs (170 to 174 atoms): 1 s each on one shared H100.", "rev-vdW-DF2 relaxation of a slab in our DFT code, 8 runs (170 to 174 atoms): 290 to 494 s each on 16 vCPUs (AMD EPYC, Intel Xeon).", "a run of our DFT code that needed more memory, 3 runs (170 to 174 atoms): 323 to 716 s each on 16 vCPUs (AMD EPYC, Intel Xeon).", "rev-vdW-DF2 single point on a slab in our DFT code, with a search for lower electronic states, 3 runs (170 to 174 atoms): 761 to 1,182 s each on 32 vCPUs (AMD EPYC, Intel Xeon).", "a search for a fragment's poses with the learned potential PET-MAD (154 atoms): 183 s on 16 vCPUs (AMD EPYC).", "a search for a fragment's poses among spectators with the learned potential PET-MAD (174 atoms): 491 s on 16 vCPUs (Intel Xeon).", "r²SCAN+rVV10 single point on a slab in our DFT code, with a search for lower electronic states, 2 runs (170 to 174 atoms): 979 to 1,013 s each on 16 vCPUs (Intel Xeon).", "optB88-vdW single point on a slab in our DFT code, with a search for lower electronic states, 2 runs (170 to 174 atoms): 403 to 434 s each on 16 vCPUs (Intel Xeon).", "RPBE single point on a slab in our DFT code, with a search for lower electronic states, 2 runs (170 to 174 atoms): 159 to 190 s each on 16 vCPUs (AMD EPYC).", "rev-vdW-DF2 single point on a slab in our DFT code, with a search for lower electronic states (170 atoms): 138 s on 16 vCPUs (AMD EPYC).", "rev-vdW-DF2 force constants of an adsorbate by finite differences in our DFT code (174 atoms): 1,165 s on 16 vCPUs (AMD EPYC)."]}